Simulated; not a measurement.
{"formula": "SrPtN", "space_group": "P4/mmm", "property": "Bader charges", "method": {"name": "r²SCAN, with Bader's analysis of the density", "program": "our DFT code", "known_error": "In our tests on over 100 crystals, our DFT code's and VASP's mean charges of an element differed by 0.01 e in the median, and by about 0.3 e at most, in perchlorates, where our DFT code's match a calculation with all the electrons."}, "notes": ["A Bader charge is not an oxidation state: in a salt it's usually smaller, and in an alloy it also counts how the atoms share the space.", "Our own script averages the atoms' charges, and gives any maximum of the density on a bond between two like atoms of a non-metal or metalloid to those atoms.", "Electrons between the atoms, as in an electride, count as an atom's unless the density has a maximum there.", "The values leave out spin–orbit coupling."], "structure": {"cell": {"a": 3.87, "c": 3.808}, "sites": [["Sr", "1a", 0, 0, 0], ["Pt", "1d", 0.5, 0.5, 0.5], ["N", "1c", 0.5, 0.5, 0]], "relaxed_in": "r²SCAN", "starting_structure": "a calculated one from the Alexandria database"}, "values": {"mean_charges_e": {"Sr": 1.49, "Pt": -0.21, "N": -1.27}, "mean_basin_volumes_Å3": {"Sr": 17.6, "Pt": 26.6, "N": 12.8}}, "ground_state": {"method": "r²SCAN", "program": "our DFT code", "energy_above_hull_meV_per_atom": 21, "magnetic_order": "none"}, "notes_on_the_results": {"notes": ["The remaining notes are on the crystal's structure and ground state.", "The crystal lies 21 meV per atom above another structure of this formula, one from Alexandria in space group P4_2/mmc."]}, "run_times": {"this_property": ["Our DFT code, r²SCAN single point with Bader charges (3 atoms, 3,456 k-points): 10 s on 4 vCPUs (AMD EPYC)."]}}